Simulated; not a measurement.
{"material": "amorphous SiO₂/largely crystalline HfO₂ with an oxide layer of 75% Nb and 25% Sc", "family": "dipole layers between amorphous silica and largely crystalline hafnia", "design": {"dopant": "Sc", "codopant": "Nb", "share": 75}, "added_cations_1e14_per_cm2": {"Nb": 5.44, "Sc": 1.81}, "method": "Learned potentials made this structure. NEP89 quenched the two films, and PET-MAD relaxed them, and then, with every mass set to 25 u, melted the middle of the stack at 5000 K, held it at 3200 K for 4.5 ps, cooled it to 1400 K in 9 ps and then to 100 K, and relaxed it. r²SCAN at 500 eV (PAW, Γ point, dipole correction) then relaxed it for up to 12 steps, towards 0.12 eV/Å. Atoms tagged 0 stayed where the potentials put them, and those tagged 2 moved as one body. The undoped stacks' and crystalline oxides' values were calculated beforehand in the DFT code, with the same PAW files. A threshold shift is the vacuum step of a blank, which is the same stack with a layer of HfO₂, less this stack's.", "check_against_measurements": "This method missed its check: for six elements, differences between mean shifts were 0.32 V off, where 0.25 was allowed and predicting no change gives 0.44. That supports a large change's direction, and not its size. The other quantities are unchecked. No measured shift was compared for Nb. Measured with Sc alone, in other stacks: −0.05 V for a whole film of its oxide, with fixed charge taken out (Adachi et al., ECS Transactions 11(4), 157, 2007).", "limits": "There is no silicon channel, gate metal or fixed charge, and the layer was put at the interface by hand. The potentials have no explicit long-range electrostatics. PET-MAD's energies favour large dipoles more than r²SCAN's do, so it probably exaggerates differences between layers. The slab's free faces can set its gap. The melt's height is fixed by an assumed volume for each oxide, which the added thickness mostly repeats.", "note": "This is one small glass. Its step scatters from glass to glass by 0.6 to 1.2 V, depending on the layer, so only the mean of many is a prediction. A state's shares are as the DFT code divides it among the atoms, and another division would give other shares.", "zero_of_the_shifts": "The blank only adds HfO₂ to HfO₂, which should shift nothing, yet its vacuum step lies 0.26 ± 0.05 V from that of the stack with no layer, for an unknown cause. So the zero of these shifts is unsure by about that much, and those from the blank were mostly more negative than the measured ones. This layer's mean shift is negative from the blank and positive from the stack with no layer, so the calculation doesn't show which way it moves a threshold.", "threshold_shift_of_all_cells_V": {"mean": -0.205, "standard_error": 0.066, "cells": 126, "mean_from_the_stack_with_no_layer": 0.056}, "r2SCAN": {"vacuum_step_hafnia_less_silica_eV": -1.415, "slab_gap_eV": 3.237, "highest_filled_state_shares": {"O": 0.95, "Si": 0.0, "Hf": 0.05, "Nb": 0.0, "Sc": 0.0}, "lowest_empty_state_shares": {"O": 0.3, "Si": 0.0, "Hf": 0.03, "Nb": 0.66, "Sc": 0.0}, "threshold_shift_V": -0.281, "largest_force_left_eV_per_angstrom": 0.341, "dopants": {"Nb": {"effective_coordination_number": 4.97, "oxygen_bond_angstrom": 1.948, "share_of_its_oxygens_on_Si": 0.16, "share_of_its_oxygens_on_Hf": 0.64}, "Sc": {"effective_coordination_number": 4.88, "oxygen_bond_angstrom": 2.077, "share_of_its_oxygens_on_Si": 0.18, "share_of_its_oxygens_on_Hf": 0.73}}, "Si_O_Si_bridges": 44, "oxygens_on_one_Si": 8, "O_O_bonds": 0}, "structure_from_the_learned_potentials": {"cell_angstrom": [10.5, 10.5, 30.0], "elements": "O O O O O Si Si O O O O O O O Si O O Si O O O Si Si Si Si O O Si O O O Si O Si O O O O O O O Si O O O Si O Si O O Si Si O O Si O Si O O Si Si O O O Si O Si O O Si O Si O O O O Hf Hf O Hf Hf O O O O O O O O Hf O O Hf Hf O Hf O Hf Hf O O O Hf O Hf Hf O Hf O Hf O O O O Hf O Hf Hf O Hf O Hf O Hf O O O O O O O O O O O O O O O Hf Hf Hf O O O O O O Nb Nb O Sc Sc O O O O Nb Nb O O O Nb O O O Nb O O O", "tags": "00010000110000011110000101110100111110010010011010111110110100111001111021121221221111122221212221111121122211212212122211121112221211222121211211111111111111111111111111", "positions_angstrom": [[8.595, 2.858, 5.446], [7.49, 2.323, 7.756], [4.572, 2.184, 8.041], [3.898, 8.325, 15.807], [8.938, 7.068, 8.698], [7.246, 3.088, 6.347], [4.482, 1.883, 6.451], [7.182, 4.684, 6.63], [7.906, 2.974, 11.86], [3.56, 8.408, 10.735], [0.291, 10.341, 8.111], [3.583, 8.041, 5.994], [9.866, 8.601, 6.404], [5.073, 6.066, 6.558], [10.054, 2.414, 6.048], [10.021, 4.556, 11.837], [2.728, 6.028, 15.03], [4.561, 1.777, 9.605], [4.616, 0.153, 9.788], [5.875, 2.416, 5.767], [7.478, 7.368, 6.596], [3.532, 6.531, 6.598], [8.811, 2.454, 8.678], [4.142, 7.99, 12.204], [6.568, 6.095, 7.133], [8.81, 3.786, 9.556], [2.048, 10.464, 10.414], [3.495, 5.139, 11.785], [2.935, 6.519, 8.119], [1.937, 5.463, 12.248], [10.207, 0.818, 5.71], [3.209, 9.513, 6.582], [3.437, 4.959, 10.165], [9.844, 8.679, 11.899], [0.076, 1.04, 14.74], [3.17, 2.254, 10.294], [9.006, 1.151, 9.596], [2.65, 5.409, 5.784], [6.499, 6.269, 8.754], [5.862, 2.346, 10.393], [4.184, 0.282, 6.206], [2.167, 3.931, 6.326], [0.965, 5.701, 9.828], [8.343, 9.506, 8.223], [10.048, 2.59, 7.658], [7.652, 6.806, 9.742], [5.866, 1.838, 13.066], [9.527, 10.202, 9.12], [7.9, 5.707, 10.922], [0.786, 3.398, 5.622], [2.698, 7.691, 14.93], [2.226, 1.342, 11.296], [9.861, 9.333, 10.431], [3.035, 8.164, 13.391], [0.587, 5.756, 11.41], [2.064, 4.099, 7.96], [3.313, 9.674, 9.756], [3.09, 1.055, 12.653], [1.741, 9.798, 5.986], [8.594, 4.234, 11.079], [8.673, 8.107, 7.428], [3.147, 9.31, 8.184], [10.411, 7.174, 11.789], [5.543, 8.811, 12.453], [6.943, 9.165, 11.706], [3.262, 2.797, 5.921], [2.335, 5.307, 9.031], [7.103, 8.187, 10.407], [7.116, 0.264, 11.448], [6.695, 1.836, 11.704], [8.305, 8.761, 12.551], [0.245, 10.005, 6.52], [4.015, 2.815, 24.487], [2.494, 5.105, 20.136], [4.534, 0.465, 18.784], [1.573, 2.814, 24.548], [3.761, 1.133, 20.484], [2.723, 4.563, 24.122], [9.223, 8.063, 22.533], [1.357, 9.61, 19.144], [0.134, 6.313, 23.023], [9.264, 9.818, 24.484], [4.27, 3.642, 15.653], [2.455, 2.32, 19.704], [4.045, 3.888, 12.595], [7.728, 1.633, 19.815], [5.492, 8.191, 18.663], [9.263, 2.818, 24.486], [6.822, 2.815, 24.541], [2.722, 1.063, 24.121], [6.502, 1.066, 22.722], [10.337, 6.254, 20.899], [7.969, 4.565, 24.115], [4.362, 4.628, 20.345], [1.573, 9.812, 24.546], [0.136, 2.815, 23.017], [9.225, 1.072, 22.53], [0.5, 1.069, 16.786], [6.595, 0.226, 19.111], [10.07, 4.407, 18.7], [2.696, 9.863, 20.66], [2.893, 4.654, 17.68], [2.722, 8.062, 24.123], [6.761, 3.021, 15.362], [6.681, 6.596, 18.218], [5.384, 6.316, 23.013], [6.498, 4.566, 22.724], [7.969, 8.064, 24.115], [9.158, 8.001, 14.989], [9.182, 4.754, 20.435], [3.975, 1.066, 22.536], [7.959, 9.392, 19.734], [6.822, 6.316, 24.539], [4.015, 9.818, 24.493], [9.239, 8.025, 20.263], [3.974, 8.069, 22.536], [4.218, 8.314, 20.333], [7.972, 1.066, 24.113], [1.251, 1.064, 22.732], [0.138, 9.813, 23.017], [6.189, 2.138, 17.588], [1.514, 3.866, 18.982], [4.997, 2.768, 20.902], [5.385, 2.815, 23.014], [5.016, 6.461, 20.859], [7.802, 0.258, 14.715], [10.296, 2.96, 20.856], [1.249, 4.566, 22.736], [1.575, 6.313, 24.554], [4.018, 6.316, 24.49], [10.462, 9.658, 20.842], [6.823, 9.816, 24.541], [5.374, 9.914, 20.87], [8.354, 7.369, 17.453], [9.22, 4.571, 22.531], [3.971, 4.569, 22.533], [9.264, 6.314, 24.495], [0.217, 0.776, 18.789], [1.25, 8.06, 22.734], [4.073, 2.311, 13.777], [5.384, 9.816, 23.018], [4.127, 9.515, 17.314], [5.773, 5.874, 16.545], [6.5, 8.066, 22.724], [9.956, 9.809, 16.482], [9.72, 3.847, 14.811], [9.212, 2.134, 16.957], [0.072, 9.561, 13.031], [2.541, 4.381, 15.876], [9.437, 9.845, 14.596], [7.909, 6.294, 19.93], [9.476, 1.108, 20.395], [0.342, 2.684, 13.531], [1.088, 3.142, 16.909], [0.863, 2.05, 11.738], [0.08, 5.789, 16.521], [3.019, 8.384, 18.676], [6.453, 1.152, 15.86], [10.067, 7.576, 16.622], [2.085, 3.098, 14.45], [4.452, 6.406, 12.117], [6.343, 10.143, 17.116], [9.509, 3.937, 16.623], [2.212, 10.454, 17.348], [5.667, 4.724, 18.784], [0.083, 8.107, 18.657], [5.978, 4.017, 16.802], [1.279, 8.078, 15.593], [7.842, 4.623, 17.231], [4.701, 0.897, 15.379]]}, "structure_after_r2SCAN": {"cell_angstrom": [10.5, 10.5, 30.0], "elements": "O O O O O Si Si O O O O O O O Si O O Si O O O Si Si Si Si O O Si O O O Si O Si O O O O O O O Si O O O Si O Si O O Si Si O O Si O Si O O Si Si O O O Si O Si O O Si O Si O O O O Hf Hf O Hf Hf O O O O O O O O Hf O O Hf Hf O Hf O Hf Hf O O O Hf O Hf Hf O Hf O Hf O O O O Hf O Hf Hf O Hf O Hf O Hf O O O O O O O O O O O O O O O Hf Hf Hf O O O O O O Nb Nb O Sc Sc O O O O Nb Nb O O O Nb O O O Nb O O O", "tags": "00010000110000011110000101110100111110010010011010111110110100111001111021121221221111122221212221111121122211212212122211121112221211222121211211111111111111111111111111", "positions_angstrom": [[8.595, 2.858, 5.446], [7.49, 2.323, 7.756], [4.572, 2.184, 8.041], [4.361, 8.702, 15.557], [8.938, 7.068, 8.698], [7.246, 3.088, 6.347], [4.482, 1.883, 6.451], [7.182, 4.684, 6.63], [7.981, 3.012, 11.852], [3.727, 8.38, 10.637], [0.291, 10.341, 8.111], [3.583, 8.041, 5.994], [9.866, 8.601, 6.404], [5.073, 6.066, 6.558], [10.054, 2.414, 6.048], [10.082, 4.582, 11.797], [3.107, 6.36, 15.071], [4.636, 1.77, 9.6], [4.705, 0.148, 9.749], [5.875, 2.416, 5.767], [7.478, 7.368, 6.596], [3.532, 6.531, 6.598], [8.811, 2.454, 8.678], [4.291, 8.011, 12.11], [6.568, 6.095, 7.133], [8.821, 3.802, 9.538], [2.155, 10.439, 10.457], [3.576, 5.149, 11.736], [2.935, 6.519, 8.119], [1.999, 5.388, 12.253], [10.207, 0.818, 5.71], [3.209, 9.513, 6.582], [3.461, 4.966, 10.132], [9.955, 8.712, 11.883], [0.32, 1.351, 14.433], [3.246, 2.247, 10.267], [9.008, 1.152, 9.602], [2.65, 5.409, 5.784], [6.499, 6.269, 8.754], [5.907, 2.329, 10.456], [4.184, 0.282, 6.206], [2.167, 3.931, 6.326], [0.994, 5.744, 9.84], [8.343, 9.506, 8.223], [10.048, 2.59, 7.658], [7.661, 6.816, 9.733], [6.052, 1.924, 13.194], [9.527, 10.202, 9.12], [7.943, 5.734, 10.92], [0.786, 3.398, 5.622], [3.113, 7.991, 14.851], [2.306, 1.356, 11.274], [9.911, 9.305, 10.392], [3.195, 8.312, 13.26], [0.656, 5.786, 11.422], [2.064, 4.099, 7.96], [3.399, 9.675, 9.732], [3.17, 1.137, 12.653], [1.741, 9.798, 5.986], [8.637, 4.265, 11.058], [8.673, 8.107, 7.428], [3.147, 9.31, 8.184], [10.534, 7.205, 11.837], [5.678, 8.803, 12.434], [7.069, 9.182, 11.703], [3.262, 2.797, 5.921], [2.335, 5.307, 9.031], [7.165, 8.213, 10.395], [7.187, 0.291, 11.493], [6.791, 1.862, 11.751], [8.435, 8.791, 12.536], [0.245, 10.005, 6.52], [4.57, 3.289, 24.164], [2.808, 5.01, 19.994], [5.093, 0.91, 18.441], [2.128, 3.289, 24.224], [4.4, 1.532, 20.191], [3.278, 5.038, 23.798], [9.778, 8.538, 22.21], [1.986, 10.325, 18.928], [0.689, 6.787, 22.7], [9.818, 10.293, 24.16], [4.602, 4.02, 15.442], [2.747, 2.111, 19.336], [4.184, 3.89, 12.468], [8.098, 2.114, 19.421], [6.199, 8.664, 18.421], [9.818, 3.292, 24.162], [7.376, 3.29, 24.217], [3.277, 1.538, 23.797], [7.058, 1.54, 22.399], [10.829, 6.742, 20.523], [8.524, 5.04, 23.791], [4.749, 5.068, 19.955], [2.128, 10.286, 24.223], [0.691, 3.29, 22.694], [9.78, 1.546, 22.206], [0.851, 1.474, 16.443], [7.135, 0.594, 18.692], [10.433, 4.73, 18.454], [3.333, 10.263, 20.456], [3.367, 4.776, 17.627], [3.277, 8.537, 23.8], [7.168, 3.595, 14.927], [7.206, 6.97, 17.985], [5.939, 6.79, 22.69], [7.053, 5.04, 22.4], [8.524, 8.539, 23.792], [9.498, 8.29, 15.026], [9.624, 5.246, 20.173], [4.53, 1.54, 22.212], [8.647, 10.061, 19.543], [7.377, 6.791, 24.215], [4.57, 10.292, 24.169], [9.834, 8.463, 19.737], [4.529, 8.544, 22.213], [4.8, 8.808, 19.952], [8.527, 1.54, 23.789], [1.806, 1.539, 22.408], [0.693, 10.288, 22.693], [6.607, 2.651, 17.092], [1.739, 3.774, 18.953], [5.445, 3.275, 20.534], [5.94, 3.29, 22.691], [5.377, 6.895, 20.487], [8.147, 0.65, 14.423], [10.854, 3.355, 20.53], [1.804, 5.041, 22.412], [2.13, 6.788, 24.23], [4.573, 6.79, 24.166], [11.059, 10.124, 20.508], [7.378, 10.291, 24.218], [5.965, 10.413, 20.531], [9.073, 7.856, 17.759], [9.775, 5.046, 22.207], [4.526, 5.044, 22.21], [9.818, 6.789, 24.171], [0.52, 1.287, 18.431], [1.806, 8.534, 22.411], [4.109, 2.426, 13.761], [5.939, 10.291, 22.694], [4.56, 10.191, 16.83], [6.289, 6.412, 16.191], [7.055, 8.541, 22.401], [10.302, 10.224, 16.282], [10.239, 4.368, 14.638], [9.524, 2.564, 16.577], [0.264, 9.653, 12.906], [2.848, 4.691, 15.892], [9.717, 10.152, 14.457], [8.274, 6.656, 19.789], [9.776, 1.38, 20.068], [0.631, 3.081, 13.361], [1.416, 3.5, 16.819], [0.966, 2.132, 11.638], [0.621, 6.196, 16.418], [3.6, 9.035, 18.32], [6.789, 1.688, 15.424], [10.654, 7.975, 16.51], [2.355, 3.249, 14.496], [4.522, 6.412, 12.084], [6.822, 10.646, 16.678], [9.889, 4.36, 16.452], [2.623, 11.03, 16.943], [6.068, 5.204, 18.382], [0.835, 8.714, 18.339], [6.351, 4.559, 16.35], [1.728, 8.525, 15.499], [8.264, 5.171, 16.952], [4.909, 1.226, 15.338]]}, "run_times": ["melt and quench of 2 cells with the learned potential PET-MAD, 64 runs (170 atoms): 2,147 to 6,907 s each on 4 vCPUs (AMD EPYC, Intel Xeon).", "r²SCAN relaxation, 126 runs (170 atoms): 148 to 974 s each on 16 vCPUs (AMD EPYC, Intel Xeon).", "HSE06 single point, 4 runs (170 atoms): 543 to 800 s each on 16 vCPUs (AMD EPYC, Intel Xeon)."]}